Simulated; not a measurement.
{"case": "As in place of Si at the interface of NiSi(100) on Si(111)", "method": "The results below are calculated by density functional theory, and not measured. Each follows the name of its functional. The learned potential PET-MAD relaxed 254 starting structures. From its lowest and displacements of the best, r²SCAN in our DFT code (PAW, 500 eV, Gaussian smearing of 0.1 eV) relaxed 24 to 0.02 eV/Å on a shifted 3×2 k-mesh, and gave the listed sites' values on 6×4. The slab has a dipole correction. Its two ends are held, at the distance that PET-MAD's relaxation or else the clean cell gave, unless r²SCAN's stress across it was over 0.3 GPa and so reset that. HSE06, also in our DFT code, ran on the whole cell at r²SCAN's structures. Its value is its difference from r²SCAN on 3×2, added to r²SCAN's. Taking that on 2×1 instead moves the energies and shifts that are given by up to 0.09 eV. For 5 of HSE06's sites our DFT code warned that a state with a gap or unpaired electrons might lie lower, which wasn't pursued. Band edges are the bulk crystal's in the same functional, placed in the cell by the potential at its atoms. For the lower density, only each region's lowest site, and any undistorted rival of a distorted one, were relaxed again by r²SCAN in a wider cell, with spin where they had it and values on 3×3. The meshes leave a change of under about 0.03 eV between the densities unresolved. A site has spin only where a moment is given. Nothing has spin–orbit coupling.", "check_against_measurements": "This method failed its check against measurements: r²SCAN missed 14 segregation and partition energies at silicides and germanides by 0.46 eV (root mean square), against 0.28 eV for guessing zero, though nearly all of those rest on one study each and about half weren't at equilibrium. Its shifts at the lowest site missed 22 measured changes in the effective barrier, mostly at unknown densities of dopant, by 0.26 eV, against 0.29 eV for guessing no change, and had the right sign for only 11 of the 15 that were 0.1 eV or more. No measurement tested the segregation energy from the semiconductor's interior, which site is lowest, the barriers themselves, or any value in HSE06 or at the lower density.", "numerical_checks": "In 24 cases at contacts, r²SCAN single points in VASP came within 0.08 eV of our DFT code's for one segregation energy each and any shift, and a finer k-mesh moved those by up to 0.04 eV. A longer search found no lower site for that energy but for a form of Se in Si that only a dense sheet can take. A slab thinner by a fifth moved four dopants' energies at one contact by up to 0.07 eV from the semiconductor's interior and 0.13 eV from the metal's.", "limits": "This is one ordered interface at 0 K, with one dopant atom in each cell. It has no steps, dislocations, vacancies, clusters or second phases, which can dominate a real sample, and nothing tests whether so much of the dopant would dissolve.", "interface": "Calculated figures here are r²SCAN's, unless another method is named. NiSi (MnP type, space group Pnma, with a = 5.11, b = 3.35 and c = 5.57 Å before straining) is laid with its (100) face on Si(111), and its [0 0 1] direction along the semiconductor's [1 −1 0]. The semiconductor has r²SCAN's own lattice, and the contact is strained to fit it, by +3.7% along that direction and −0.4% across it. That leaves it under a mean tension of 3.4 GPa, which a relaxed film lacks. That stress lowers a dopant's energy inside the contact by about 0.11 eV for each 5 Å³ that it adds, and does the opposite for one that shrinks the crystal. This orientation was picked because it fits a small cell, and needn't be the one in which a real film grows. The Si ends in a plane of 4 Si (a whole one has 6). The next plane has 6 Ni, and the one over it 4 Si. The bonds from the semiconductor to the contact, up to 1.2 times the sum of the covalent radii, are 22 Si–Ni of 2.15 to 2.81 Å and 8 Si–Si of 2.48 to 2.66 Å. The slab has 29 Å of the semiconductor under 15 Å of the contact. The contact's far face is held on the strained crystal's sites, and is bare. Hydrogen closes every bond of the semiconductor's far face. The learned potential PET-MAD searched over where each crystal ends and how the two lie, with single atoms of Ni and Si added or removed, and r²SCAN relaxed 10 of its lowest structures. The lowest of those was taken. Short anneals with that potential then found no lower arrangement of the same atoms. The search may have missed a lower structure, and kept only abrupt ones, so any mixing or further reaction of the two crystals is left out. The structure wasn't compared with a measured one.", "definitions": "The segregation energy is that of the cell with As on the lowest site found at the interface, less that with it on the lowest found in one side's interior, both in place of Si. It is negative where the dopant prefers the interface, which reaches from about 3.6 Å under the boundary to 3.5 Å over it. The boundary is the height at which Si, below, meets NiSi. The energies in sites count from that lowest site at the interface. Every cell is neutral and has one dopant, so in an interior too the dopants form a sheet. Its carriers can pass to the other side, 1 to 2 nm away, so that reference isn't a bulk crystal's at a set Fermi level. The shift is the doped cell's barrier for electrons less the clean cell's, from the electrostatic potential at the deep atoms of each side, so that it includes any band bending in the first 1 to 2 nm. The barrier for holes changes by as much the other way. A barrier lies between the Fermi level and a band edge of bulk Si, and is negative where the Fermi level is in that band. As was also tried in place of Ni or as an interstitial, with DFT only where the potential put that near the lowest. Sites that replace different atoms are compared at the chemical potentials that the crystals Si and NiSi set.", "warnings": ["In r²SCAN the fit leaves NiSi under a mean tension of 3.4 GPa, which can move a misfitting dopant's energy there by tenths of an eV from a relaxed film's.", "Some of these results are doubtful; see the notes after them."], "dopant_density_in_1e14_per_cm2": 1.3, "segregation_energy_eV": {"from the interior of Si": {"r2SCAN": -0.51, "HSE06": -0.64}, "from the interior of NiSi": {"r2SCAN": -0.64, "HSE06": -0.63}}, "electron_barrier_shift_eV": {"r2SCAN": -0.02, "HSE06": -0.07}, "lowest_site_at_the_interface": {"relaxed_in": "r2SCAN", "place": "the first atomic layer of Si", "sort": "in place of Si", "height_over_the_boundary_A": -0.7, "neighbours": "2 Ni at 2.31 to 2.42 Å and 2 Si at 2.41 to 2.42 Å", "replaces_atom": 113}, "partition_energy_eV": {"inside NiSi less inside Si": {"r2SCAN": 0.12, "HSE06": -0.01}}, "barriers_eV": {"r2SCAN": {"clean": {"for electrons": 0.28, "for holes": 0.49}, "doped": {"for electrons": 0.26, "for holes": 0.51}}, "HSE06": {"clean": {"for electrons": 0.46, "for holes": 0.69}, "doped": {"for electrons": 0.39, "for holes": 0.76}}}, "at_a_lower_density_in_r2SCAN": {"dopant_density_in_1e14_per_cm2": 0.65, "segregation_energy_eV": {"from the interior of Si": -0.46, "from the interior of NiSi": -0.62}, "electron_barrier_shift_eV": -0.02, "neighbours_at_the_interface": "2 Ni at 2.31 to 2.41 Å and 2 Si at 2.41 to 2.43 Å"}, "sites": [{"relaxed_in": "r2SCAN", "place": "the interior of Si", "sort": "in place of Si", "height_over_the_boundary_A": -15.9, "neighbours": "4 Si at 2.43 Å", "replaces_atom": 51, "counts_as_the_interface": false, "energy_eV": {"r2SCAN": 0.51, "HSE06": 0.64}, "raises_the_upper_ends_levels_against_the_lowers_by_eV": {"r2SCAN": 0.36}}, {"relaxed_in": "r2SCAN", "place": "the sixth atomic layer of Si", "sort": "in place of Si", "height_over_the_boundary_A": -7.3, "neighbours": "4 Si at 2.42 to 2.43 Å", "replaces_atom": 56, "counts_as_the_interface": false, "energy_eV": {"r2SCAN": 0.4}, "raises_the_upper_ends_levels_against_the_lowers_by_eV": {"r2SCAN": 0.29}}, {"relaxed_in": "r2SCAN", "place": "the third atomic layer of Si", "sort": "in place of Si", "height_over_the_boundary_A": -3.3, "neighbours": "4 Si at 2.41 to 2.51 Å", "replaces_atom": 107, "counts_as_the_interface": true, "energy_eV": {"r2SCAN": 0.17}, "electron_barrier_shift_eV": {"r2SCAN": -0.21}}, {"relaxed_in": "r2SCAN", "place": "the third atomic layer of Si", "sort": "in place of Si", "height_over_the_boundary_A": -3.3, "neighbours": "4 Si at 2.40 to 2.50 Å", "replaces_atom": 104, "counts_as_the_interface": true, "energy_eV": {"r2SCAN": 0.1, "HSE06": 0.13}, "electron_barrier_shift_eV": {"r2SCAN": -0.25, "HSE06": -0.35}}, {"relaxed_in": "r2SCAN", "place": "the first atomic layer of Si", "sort": "in place of Si", "height_over_the_boundary_A": -0.8, "neighbours": "2 Ni at 2.39 to 2.45 Å and 4 Si at 2.50 to 2.71 Å", "replaces_atom": 109, "counts_as_the_interface": true, "energy_eV": {"r2SCAN": 0.03, "HSE06": -0.01}, "electron_barrier_shift_eV": {"r2SCAN": -0.01, "HSE06": -0.02}}, {"relaxed_in": "r2SCAN", "place": "the first atomic layer of Si", "sort": "in place of Si", "height_over_the_boundary_A": -0.7, "neighbours": "2 Ni at 2.31 to 2.42 Å and 2 Si at 2.41 to 2.42 Å", "replaces_atom": 113, "counts_as_the_interface": true, "energy_eV": {"r2SCAN": 0.0, "HSE06": 0.0}, "electron_barrier_shift_eV": {"r2SCAN": -0.02, "HSE06": -0.07}}, {"relaxed_in": "r2SCAN", "place": "the interior of NiSi", "sort": "in place of Si", "height_over_the_boundary_A": 9.6, "neighbours": "6 Ni at 2.30 to 2.45 Å", "replaces_atom": 168, "counts_as_the_interface": false, "energy_eV": {"r2SCAN": 0.64, "HSE06": 0.63}}], "change_in_an_electrons_potential_energy": {"about": "In r²SCAN, with the dopant on that lowest site: the median over the other atoms in slices of 4 Å, against the deep atoms of Si.", "height_over_the_boundary_A": [-29, -26, -23, -19, -14, -10, -6, -2, 2, 6, 10, 14], "eV": [0.0, 0.0, 0.0, 0.0, 0.0, 0.0, 0.0, -0.03, 0.01, 0.02, 0.02, 0.02]}, "structures": {"about": "Cartesian positions in Å, both relaxed in r²SCAN. The doped one has the lowest site at the interface, and began from PET-MAD's relaxed structure. Atoms count from 1.", "cell": [[0.0, 6.6678, 0.0], [-11.5489, 0.0, 0.0], [0.0, 0.0, 59.4635]], "boundary_z": 37.25, "held_atoms": [1, 2, 8, 9, 15, 16, 22, 23, 29, 30, 36, 37, 43, 44, 45, 46, 47, 48, 172, 176, 177, 178, 188, 192, 193, 194, 204, 208, 209, 210, 220, 224, 225, 226], "clean": ["Si -1.926 3.336 7.995", "Si -0.001 4.447 8.755", "Si 0.000 4.446 11.110", "Si -9.624 5.557 11.896", "Si -9.624 5.556 14.252", "Si -7.699 -0.001 15.038", "Si -7.698 -0.002 17.395", "Si -3.851 0.001 7.995", "Si -1.926 1.113 8.755", "Si -1.925 1.112 11.109", "Si 0.000 2.223 11.896", "Si 0.001 2.222 14.252", "Si -9.623 3.333 15.038", "Si -9.623 3.333 17.395", "Si -9.625 3.336 7.995", "Si -7.700 4.447 8.755", "Si -7.699 4.446 11.110", "Si -5.774 5.557 11.896", "Si -5.774 5.556 14.252", "Si -3.849 -0.001 15.038", "Si -3.848 -0.001 17.395", "Si -0.001 0.001 7.995", "Si -9.625 1.113 8.754", "Si -9.624 1.112 11.109", "Si -7.699 2.223 11.896", "Si -7.699 2.222 14.253", "Si -5.774 3.333 15.038", "Si -5.773 3.333 17.395", "Si -5.776 3.336 7.995", "Si -3.851 4.446 8.755", "Si -3.850 4.446 11.110", "Si -1.925 5.557 11.896", "Si -1.924 5.556 14.253", "Si 0.001 -0.001 15.039", "Si 0.001 -0.001 17.396", "Si -7.700 0.001 7.995", "Si -5.776 1.113 8.754", "Si -5.775 1.112 11.109", "Si -3.850 2.223 11.896", "Si -3.849 2.222 14.252", "Si -1.924 3.333 15.038", "Si -1.923 3.332 17.395", "H -1.925 3.336 6.500", "H -3.851 0.001 6.500", "H -9.625 3.336 6.500", "H -0.001 0.001 6.500", "H -5.775 3.336 6.500", "H -7.700 0.001 6.500", "Si -5.773 1.109 18.181", "Si -5.772 1.109 20.538", "Si -3.848 2.220 21.323", "Si -3.848 2.220 23.680", "Si -1.922 3.327 24.465", "Si -1.921 3.324 26.821", "Si 0.000 4.438 27.602", "Si -0.004 4.434 29.955", "Si -9.640 5.555 30.729", "Si -7.698 4.443 18.182", "Si -7.697 4.443 20.540", "Si -5.771 5.554 21.324", "Si -5.770 5.553 23.682", "Si -3.845 -0.002 24.468", "Si -3.843 -0.001 26.825", "Si -1.919 1.106 27.626", "Si -1.918 1.105 29.992", "Si -11.525 2.216 30.754", "Si -1.923 1.110 18.182", "Si -1.922 1.109 20.540", "Si 0.003 2.220 21.324", "Si 0.005 2.219 23.682", "Si -9.619 3.332 24.468", "Si -9.617 3.333 26.825", "Si -7.693 4.440 27.626", "Si -7.692 4.438 29.992", "Si -5.751 5.550 30.754", "Si -3.848 4.444 18.181", "Si -3.847 4.443 20.538", "Si -1.922 5.553 21.325", "Si -1.921 5.552 23.683", "Si 0.003 -0.003 24.470", "Si 0.004 -0.003 26.828", "Si -9.615 1.109 27.602", "Si -9.611 1.109 29.956", "Si -7.690 2.209 30.774", "Si -9.622 1.110 18.181", "Si -9.621 1.109 20.538", "Si -7.697 2.220 21.325", "Si -7.696 2.219 23.683", "Si -5.772 3.331 24.470", "Si -5.771 3.331 26.828", "Si -3.840 4.443 27.602", "Si -3.836 4.443 29.956", "Si -1.916 5.542 30.774", "Si 0.001 4.443 18.181", "Si 0.002 4.443 20.538", "Si -9.623 5.554 21.323", "Si -9.622 5.554 23.680", "Si -7.696 6.661 24.465", "Si -7.695 6.658 26.821", "Si -5.774 1.105 27.602", "Si -5.779 1.100 29.955", "Si -3.865 2.221 30.729", "Si -5.723 5.563 33.114", "Si -3.809 0.041 33.926", "Si -3.752 0.102 36.298", "Si -1.905 5.570 33.146", "Si -11.536 0.029 33.949", "Si -0.270 6.629 36.321", "Si -9.557 1.092 36.722", "Si -3.871 2.226 33.078", "Si -1.921 3.293 33.814", "Si -2.035 2.797 36.078", "Si -0.111 4.288 36.748", "Ni -4.299 2.377 37.747", "Ni -4.572 5.535 40.180", "Ni -4.883 6.060 42.744", "Ni -4.939 2.685 40.264", "Si -5.640 4.165 38.643", "Si -2.778 2.322 39.476", "Si -3.789 4.122 41.840", "Si -6.638 5.790 41.185", "Ni -4.554 2.147 42.814", "Ni -7.732 4.339 37.552", "Ni -7.701 0.414 38.001", "Ni -7.431 3.785 40.186", "Ni -7.772 4.379 42.744", "Ni -7.734 1.077 40.351", "Si -8.592 2.424 38.637", "Si -5.672 0.736 39.204", "Si -6.658 2.459 41.898", "Si -9.557 4.107 41.176", "Ni -7.460 0.475 42.821", "Si -11.497 2.229 33.114", "Si -9.583 3.375 33.926", "Si -9.526 3.436 36.298", "Si -7.679 2.236 33.146", "Si -5.762 3.363 33.949", "Si -6.045 3.295 36.321", "Si -3.783 4.426 36.722", "Si -9.645 5.560 33.078", "Si -7.696 6.626 33.814", "Si -7.810 6.131 36.078", "Si -5.885 0.954 36.748", "Ni -10.074 5.711 37.747", "Ni -10.347 2.201 40.180", "Ni -10.658 2.727 42.744", "Ni -10.714 6.019 40.264", "Si -11.414 0.832 38.643", "Si -8.553 5.656 39.475", "Si -9.564 0.789 41.840", "Si -0.864 2.457 41.185", "Ni -10.329 5.480 42.814", "Ni -1.957 1.005 37.552", "Ni -1.926 3.748 38.001", "Ni -1.656 0.451 40.186", "Ni -1.997 1.046 42.744", "Ni -1.960 4.411 40.351", "Si -2.818 5.757 38.637", "Si -11.446 4.070 39.204", "Si -0.883 5.793 41.898", "Si -3.782 0.774 41.176", "Ni -1.685 3.809 42.821", "Ni -7.444 3.816 45.297", "Ni -7.772 4.391 47.810", "Ni -7.776 1.056 45.346", "Si -8.560 2.419 43.704", "Si -5.678 0.750 44.392", "Si -6.656 2.450 46.931", "Si -9.545 4.122 46.233", "Ni -7.448 0.480 47.877", "Ni -7.434 3.799 50.319", "Ni -7.769 4.382 52.898", "Ni -7.778 1.063 50.393", "Si -8.561 2.415 48.752", "Si -5.670 0.744 49.481", "Si -6.653 2.451 52.013", "Si -9.540 4.118 51.316", "Ni -7.439 0.478 52.964", "Ni -4.559 5.482 45.276", "Ni -4.886 6.061 47.808", "Ni -4.886 2.722 45.352", "Si -5.673 4.082 43.699", "Si -2.786 2.410 44.392", "Si -3.771 4.124 46.928", "Si -6.659 5.791 46.233", "Ni -4.556 2.151 47.876", "Ni -4.547 5.467 50.323", "Ni -4.881 6.049 52.898", "Ni -4.890 2.730 50.392", "Si -5.669 4.084 48.750", "Si -2.783 2.410 49.483", "Si -3.766 4.118 52.013", "Si -6.653 5.785 51.316", "Ni -4.552 2.145 52.964", "Ni -10.333 2.148 45.276", "Ni -10.661 2.727 47.808", "Ni -10.661 6.056 45.352", "Si -11.448 0.748 43.699", "Si -8.561 5.744 44.392", "Si -9.546 0.790 46.928", "Si -0.884 2.457 46.233", "Ni -10.331 5.485 47.876", "Ni -10.322 2.133 50.323", "Ni -10.656 2.715 52.898", "Ni -10.665 6.064 50.392", "Si -11.443 0.750 48.750", "Si -8.557 5.744 49.483", "Si -9.540 0.784 52.013", "Si -0.879 2.451 51.316", "Ni -10.326 5.479 52.964", "Ni -1.670 0.482 45.297", "Ni -1.997 1.058 47.810", "Ni -2.001 4.390 45.346", "Si -2.786 5.753 43.704", "Si -11.452 4.084 44.392", "Si -0.882 5.784 46.931", "Si -3.770 0.788 46.233", "Ni -1.674 3.814 47.878", "Ni -1.659 0.465 50.319", "Ni -1.994 1.048 52.898", "Ni -2.004 4.397 50.393", "Si -2.786 5.749 48.752", "Si -11.445 4.078 49.481", "Si -0.879 5.785 52.013", "Si -3.766 0.784 51.316", "Ni -1.665 3.812 52.964"], "doped": ["Si -1.926 3.336 7.995", "Si -0.001 4.447 8.755", "Si -0.007 4.448 11.110", "Si -9.632 5.559 11.897", "Si -9.637 5.559 14.254", "Si -7.712 0.002 15.041", "Si -7.717 0.003 17.399", "Si -3.851 0.001 7.995", "Si -1.926 1.113 8.754", "Si -1.932 1.114 11.110", "Si -0.008 2.225 11.897", "Si -0.012 2.225 14.255", "Si -9.637 3.336 15.041", "Si -9.642 3.337 17.399", "Si -9.625 3.336 7.995", "Si -7.700 4.447 8.755", "Si -7.706 4.448 11.110", "Si -5.782 5.559 11.897", "Si -5.787 5.559 14.255", "Si -3.863 0.002 15.041", "Si -3.868 0.003 17.399", "Si -0.001 0.001 7.995", "Si -9.625 1.113 8.754", "Si -9.631 1.114 11.109", "Si -7.707 2.225 11.897", "Si -7.712 2.225 14.255", "Si -5.788 3.336 15.041", "Si -5.792 3.337 17.399", "Si -5.775 3.336 7.995", "Si -3.851 4.446 8.755", "Si -3.857 4.447 11.110", "Si -1.932 5.559 11.897", "Si -1.937 5.559 14.255", "Si -0.013 0.002 15.041", "Si -0.018 0.003 17.399", "Si -7.700 0.001 7.995", "Si -5.776 1.113 8.754", "Si -5.782 1.114 11.109", "Si -3.857 2.224 11.897", "Si -3.862 2.225 14.254", "Si -1.938 3.336 15.041", "Si -1.943 3.336 17.399", "H -1.925 3.336 6.500", "H -3.851 0.001 6.500", "H -9.625 3.336 6.500", "H -0.001 0.001 6.500", "H -5.775 3.336 6.500", "H -7.700 0.001 6.500", "Si -5.793 1.114 18.185", "Si -5.798 1.114 20.543", "Si -3.875 2.226 21.329", "Si -3.880 2.227 23.686", "Si -1.955 3.332 24.474", "Si -1.959 3.330 26.831", "Si -0.041 4.445 27.613", "Si -0.052 4.442 29.967", "Si -9.686 5.564 30.732", "Si -7.718 4.448 18.187", "Si -7.723 4.449 20.545", "Si -5.798 5.560 21.331", "Si -5.802 5.561 23.690", "Si -3.876 0.006 24.475", "Si -3.879 0.009 26.833", "Si -1.956 1.111 27.641", "Si -1.960 1.109 30.011", "Si -11.577 2.233 30.788", "Si -1.943 1.114 18.186", "Si -1.948 1.114 20.545", "Si -0.023 2.225 21.330", "Si -0.028 2.225 23.688", "Si -9.653 3.339 24.475", "Si -9.657 3.341 26.833", "Si -7.733 4.448 27.632", "Si -7.737 4.448 29.996", "Si -5.797 5.559 30.762", "Si -3.868 4.448 18.186", "Si -3.873 4.449 20.544", "Si -1.949 5.558 21.332", "Si -1.953 5.558 23.691", "Si -0.030 0.004 24.478", "Si -0.035 0.004 26.837", "Si -9.658 1.120 27.617", "Si -9.663 1.123 29.974", "Si -7.735 2.217 30.778", "Si -9.642 1.114 18.185", "Si -9.647 1.115 20.543", "Si -7.723 2.225 21.331", "Si -7.728 2.226 23.690", "Si -5.805 3.338 24.476", "Si -5.809 3.340 26.835", "Si -3.879 4.453 27.609", "Si -3.881 4.455 29.962", "Si -1.962 5.544 30.798", "Si -0.019 4.447 18.185", "Si -0.024 4.448 20.543", "Si -9.649 5.559 21.329", "Si -9.655 5.560 23.686", "Si -7.731 6.668 24.473", "Si -7.738 6.668 26.830", "Si -5.815 1.112 27.606", "Si -5.825 1.107 29.958", "Si -3.912 2.231 30.722", "Si -5.776 5.570 33.122", "Si -3.861 0.056 33.916", "Si -3.770 0.154 36.279", "Si -1.960 5.558 33.175", "Si -11.587 0.035 33.944", "Si -0.237 6.727 36.326", "Si -9.591 1.140 36.778", "Si -3.917 2.236 33.064", "Si -1.991 3.281 33.887", "Si -2.423 2.637 36.111", "As -0.137 4.313 36.532", "Ni -4.268 2.307 37.644", "Ni -4.564 5.536 40.194", "Ni -4.870 6.060 42.743", "Ni -4.919 2.687 40.223", "Si -5.598 4.193 38.612", "Si -2.760 2.328 39.449", "Si -3.776 4.115 41.827", "Si -6.626 5.803 41.185", "Ni -4.542 2.146 42.807", "Ni -7.715 4.347 37.570", "Ni -7.721 0.430 38.005", "Ni -7.391 3.800 40.184", "Ni -7.754 4.383 42.744", "Ni -7.736 1.082 40.353", "Si -8.592 2.448 38.658", "Si -5.683 0.726 39.194", "Si -6.638 2.461 41.886", "Si -9.524 4.104 41.184", "Ni -7.451 0.482 42.818", "Si -11.554 2.248 33.157", "Si -9.613 3.389 33.932", "Si -9.436 3.481 36.304", "Si -7.719 2.242 33.147", "Si -5.803 3.368 33.949", "Si -6.088 3.277 36.314", "Si -3.836 4.485 36.813", "Si -9.690 5.572 33.078", "Si -7.748 6.636 33.826", "Si -7.868 6.138 36.089", "Si -5.933 0.939 36.728", "Ni -10.065 5.659 37.729", "Ni -10.338 2.211 40.187", "Ni -10.648 2.725 42.742", "Ni -10.710 5.999 40.250", "Si -11.407 0.836 38.659", "Si -8.549 5.657 39.477", "Si -9.560 0.783 41.835", "Si -0.855 2.431 41.192", "Ni -10.319 5.478 42.811", "Ni -1.948 0.965 37.600", "Ni -1.863 3.718 37.945", "Ni -1.656 0.438 40.196", "Ni -1.997 1.035 42.744", "Ni -1.929 4.387 40.328", "Si -2.790 5.723 38.656", "Si -11.422 4.057 39.177", "Si -0.874 5.782 41.896", "Si -3.778 0.784 41.162", "Ni -1.679 3.799 42.808", "Ni -7.435 3.816 45.293", "Ni -7.766 4.393 47.809", "Ni -7.768 1.058 45.342", "Si -8.550 2.422 43.698", "Si -5.668 0.748 44.389", "Si -6.651 2.450 46.929", "Si -9.537 4.121 46.231", "Ni -7.442 0.480 47.878", "Ni -7.432 3.799 50.319", "Ni -7.768 4.382 52.898", "Ni -7.777 1.063 50.393", "Si -8.555 2.415 48.750", "Si -5.667 0.744 49.481", "Si -6.653 2.451 52.013", "Si -9.540 4.118 51.316", "Ni -7.439 0.478 52.964", "Ni -4.549 5.479 45.271", "Ni -4.882 6.061 47.808", "Ni -4.877 2.720 45.350", "Si -5.658 4.080 43.695", "Si -2.778 2.406 44.390", "Si -3.767 4.122 46.927", "Si -6.651 5.792 46.231", "Ni -4.553 2.148 47.876", "Ni -4.546 5.466 50.324", "Ni -4.881 6.049 52.898", "Ni -4.888 2.730 50.393", "Si -5.665 4.083 48.749", "Si -2.780 2.409 49.482", "Si -3.766 4.118 52.013", "Si -6.653 5.785 51.316", "Ni -4.552 2.145 52.964", "Ni -10.325 2.146 45.274", "Ni -10.655 2.726 47.806", "Ni -10.653 6.053 45.352", "Si -11.442 0.746 43.696", "Si -8.552 5.746 44.390", "Si -9.538 0.790 46.926", "Si -0.877 2.456 46.231", "Ni -10.326 5.484 47.873", "Ni -10.320 2.132 50.322", "Ni -10.656 2.715 52.898", "Ni -10.662 6.064 50.390", "Si -11.439 0.749 48.748", "Si -8.554 5.744 49.481", "Si -9.540 0.784 52.013", "Si -0.879 2.451 51.316", "Ni -10.326 5.479 52.964", "Ni -1.663 0.477 45.295", "Ni -1.992 1.056 47.809", "Ni -1.994 4.387 45.347", "Si -2.775 5.742 43.700", "Si -11.446 4.081 44.387", "Si -0.877 5.780 46.931", "Si -3.765 0.786 46.233", "Ni -1.670 3.812 47.878", "Ni -1.657 0.465 50.317", "Ni -1.994 1.048 52.898", "Ni -2.001 4.397 50.392", "Si -2.784 5.747 48.751", "Si -11.441 4.077 49.479", "Si -0.879 5.785 52.013", "Si -3.766 0.784 51.316", "Ni -1.665 3.812 52.964"]}, "notes_on_the_results": {"warnings": ["In r²SCAN a site in the third atomic layer of Si is only 0.10 eV over the interface's lowest and gives a shift of −0.25 eV, so the shift hangs on which is taken.", "On some of the other sites r²SCAN's Fermi level reaches a band edge, which limits their shifts.", "In r²SCAN a site about halfway to the interior of Si differs from the like site there by −0.11 eV, so that reference depends on its depth or its neighbours."]}, "run_times": ["r²SCAN relaxation in our DFT code, 25 runs (226 atoms): 316 to 775 s each on 16 vCPUs (AMD EPYC).", "search of the dopant's sites with the learned potential PET-MAD (226 atoms): 880 s on 16 vCPUs (Intel Xeon).", "r²SCAN single point in our DFT code, 24 runs (226 atoms): 77 to 842 s each on 16 vCPUs (AMD EPYC).", "HSE06 single point in our DFT code, 6 runs (226 atoms): 446 to 517 s each on 32 vCPUs (AMD EPYC).", "HSE06 single point in our DFT code, 6 runs (226 atoms): 334 to 481 s each on 16 vCPUs (AMD EPYC).", "r²SCAN relaxation in our DFT code, 4 runs (452 atoms): 689 to 988 s each on 32 vCPUs (AMD EPYC).", "r²SCAN single point in our DFT code, 4 runs (452 atoms): 353 to 954 s each on 32 vCPUs (AMD EPYC).", "r²SCAN band edges of a bulk crystal in our DFT code, 2 runs (2 atoms): 5 s each on 16 vCPUs (AMD EPYC).", "HSE06 band edges of a bulk crystal in our DFT code (2 atoms): 7 s on 16 vCPUs (AMD EPYC)."]}